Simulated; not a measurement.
{"formula": "Y3ZrSb4", "space_group": "P2/c", "property": "orbital make-up of the electronic states", "method": {"name": "r²SCAN+rVV10, with Löwdin's projections of the states", "program": "our DFT code", "known_error": "In our tests on 61 crystals, our DFT code and VASP agreed within 0.05 eV on a centre and 1 point on a share nine times in ten, but another choice of orbitals often changes a share by 10 to 60% of itself, and typically moves a centre by 0.1 eV, or by 0.3 for an early metal's d and 0.7 for a metal's p."}, "notes": ["Our DFT code projects the states on free atoms' orbitals, made orthogonal by Löwdin's method, and our own script averages over energy, so counts and shares are approximate.", "A shell's centre is the mean energy of the middle 80% of its filled states, over all its element's atoms, and its marks are the means around their 10% and 90% points. Its count includes its share of the bonds, so a formally empty shell has one too.", "Energies are from the Fermi level, and states are counted down to −17 eV. A shell may have gaps between its marks, so its centre is a mean and needn't be a level. Weight in a distant band can pull a mark far out, and the centre too.", "Densities of states are of both spins, and are converged to about 5%, except beside narrow peaks and in dips. Those at the Fermi level are averaged over about 0.1 eV, so beside a steep edge they take in its tail.", "The rest of the states lies in shells that aren't named, such as most elements' outer s, or in no orbital, as between the atoms. Most metals' empty p shells aren't projected on, so their neighbours' counts and shares take in part of that weight.", "The d shell of Y is wide enough to take in part of the neighbours' states, so its weight in the filled states and at the Fermi level can be too high.", "These states are calculated without spin–orbit coupling, which would split Sb 5p."], "values": {"filled_shells": {"Y 4d": {"electrons_per_atom": 2.1, "centre_eV": null, "lower_mark_eV": null, "upper_mark_eV": -1.1}, "Zr 4d": {"electrons_per_atom": 2.9, "centre_eV": -2.76, "lower_mark_eV": null, "upper_mark_eV": -0.7}, "Sb 5s": {"electrons_per_atom": 1.5, "centre_eV": -9.72, "lower_mark_eV": -10.3, "upper_mark_eV": -8.8}, "Sb 5p": {"electrons_per_atom": 3.9, "centre_eV": -2.9, "lower_mark_eV": -4.3, "upper_mark_eV": -1.6}}, "states_at_the_fermi_level_per_eV_per_atom": 0.3, "mean_states_per_eV_per_atom_in_ranges_from_the_fermi_level": {"−1.5 to 0 eV": 0.19, "−0.3 to 0 eV": 0.24, "0 to 0.3 eV": 0.45, "0 to 1.5 eV": 0.63}, "shares_at_the_fermi_level_percent": {"Zr 4d": 40, "Y 4d": 38, "Sb 5p": 17, "Sb 5s": 1, "the rest": 5}, "states_at_the_fermi_level_per_eV_per_atom_of_its_element": {"Y 4d": 0.31, "Zr 4d": 0.96, "Sb 5s": 0.003, "Sb 5p": 0.1}}, "structure": {"cell": {"a": 7.458, "b": 8.597, "c": 7.434, "beta": 109.53}, "sites": [["Y", "2e", 0, 0.1247, 0.25], ["Y", "2e", 0, 0.6253, 0.25], ["Y", "2f", 0.5, 0.3747, 0.25], ["Zr", "2f", 0.5, 0.8761, 0.25], ["Sb", "4g", 0.2553, 0.3691, 0.5056], ["Sb", "4g", 0.2601, 0.1197, 0.9997]], "relaxed_in": "r²SCAN+rVV10", "starting_structure": "a calculated one from the Alexandria database"}, "ground_state": {"method": "r²SCAN+rVV10", "program": "our DFT code", "energy_above_hull_meV_per_atom": 36, "magnetic_order": "none"}, "notes_on_the_results": {"notes": ["Part of Y 4d lies far down, among the s bands, which pull its lower mark down to −8.1 eV, and can pull its centre too, which comes out at −3.00 eV, so neither is given as a value.", "Part of Zr 4d lies far down, among the s bands, which pull its lower mark down to −6.4 eV, so that isn't given as a value.", "Within 1.5 eV of the Fermi level the density of states, per eV and atom and averaged over about 0.1 eV, is highest (1.05) at the upper end of that range. Within 1.5 eV of the Fermi level it is lowest (0.12) at −0.80 eV."]}, "run_times": {"this_property": ["Our DFT code, r²SCAN+rVV10 single point with density of states (16 atoms, 100 k-points, 800-point k-mesh for the density of states): 1.9 min on 16 vCPUs (Intel Xeon)."]}}